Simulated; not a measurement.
{"formula": "Ca2Pt4Ga3Al", "space_group": "P-4m2", "property": "surface energy and work function", "of": {"face": "(1 0 1)", "terminations": ["half a plane of Ca, with PtAl at 0.96 Å beneath it as cut", "half a plane of Ca, with PtGa at 0.96 Å beneath it as cut"]}, "method": {"name": "r²SCAN on a slab", "program": "dft", "known_error": "In our r²SCAN tests, work functions were 0.2 eV too low on average and up to 0.7 (37 faces of 16 crystals), and five elements' mean surface energies within 21% of measurement; compounds' are untested."}, "notes": ["The surface stress is rough: in our test on one face of a metal, it went from 0.8 to 1.9 N/m with the mesh and the thickness.", "The cut leaves half of one plane on each side, and a face that ends in a whole plane can have very different values.", "The cut breaks 14.6 Ca–Ga (3.17 to 3.43 Å), 12.5 Ca–Pt (3.18 to 3.39 Å), 6.3 Ca–Al (3.43 Å), 6.3 Pt–Ga (2.53 Å), 4.2 Ga–Al (2.92 Å), 4.2 Pt–Pt (2.92 Å) and 2.1 Pt–Al (2.53 Å) bonds per nm², for the two new faces together.", "The slab's two sides differ, so its energy and stress are their means, and any pair of numbers is in the order of the terminations.", "The slab is bare and stoichiometric. A learned potential (PET-OMat) chose its cut and starting positions, from which r²SCAN relaxed it, with its middle held. A reconstruction may have been missed, and no other thickness was tried.", "The values leave out spin–orbit coupling."], "structure": {"cell": {"a": 4.124, "c": 10.874}, "sites": [["Ca", "2g", 0, 0.5, 0.248], ["Pt", "1a", 0, 0, 0], ["Pt", "1b", 0.5, 0.5, 0], ["Pt", "2g", 0, 0.5, 0.6354], ["Ga", "1c", 0.5, 0.5, 0.5], ["Ga", "2g", 0, 0.5, 0.8658], ["Al", "1d", 0, 0, 0.5]], "relaxed_in": "r²SCAN", "starting_structure": "a calculated one from the Alexandria database", "slab": {"atoms": 30, "thickness_A": 11.6, "surface_cell": {"a": 4.12, "b": 11.63, "gamma": 90.0}}}, "values": {"mean_surface_energy_J_per_m2": 1.26, "work_function_eV": [3.28, 3.28], "mean_tensile_surface_stress_averaged_over_directions_N_per_m": 1.3, "outer_atoms_move_out_from_slab_middle_A": [{"Ca": -0.23}, {"Ca": -0.25}]}, "ground_state": {"method": "r²SCAN", "program": "dft", "energy_above_hull_meV_per_atom": 0, "magnetic_order": "none"}, "notes_on_the_results": {"notes": ["Another cut of this face gives 1.24 J/m², as the mean of its two sides."]}, "run_times": {"this_property": ["The learned potential PET-OMat, first guess at the structure, which DFT may not use (10 atoms): 13 s on 4 vCPUs (AMD EPYC).", "The learned potential PET-OMat, screening and relaxations of candidate slabs, 4 runs (at most 112 atoms): from 24 s (1 face) to 4.7 min (13 faces) on 16 vCPUs, summing to 6.3 min.", "r²SCAN relaxation in a fixed cell, 4 runs (cell with vacuum): from 10 s (10 atoms, 81 k-points, 4 steps) to 2.1 min (30 atoms, 36 k-points, 6 steps) on 16 vCPUs, summing to 5.2 min.", "r²SCAN single point (10 atoms, 196 k-points, cell with vacuum): 2.1 min on 4 vCPUs (Intel Xeon).", "r²SCAN single point, 6 runs: from 36 s (10 atoms, 1,176 k-points) to 3.0 min (30 atoms, 70 k-points, cell with vacuum) on 16 vCPUs (Intel Xeon), summing to 8.9 min.", "Together these used 5.6 vCPU-hours.", "These runs were for 4 cuts of its faces together."]}}